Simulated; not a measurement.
{"formula": "Ca5(AsO4)3(O2)", "space_group": "P6_3/m", "property": "orbital make-up of the electronic states", "method": {"name": "r²SCAN, with Löwdin's projections of the states", "program": "our DFT code", "known_error": "In our tests on 61 crystals, our DFT code and VASP agreed within 0.05 eV on a centre and 1 point on a share nine times in ten, but another choice of orbitals often changes a share by 10 to 60% of itself, and typically moves a centre by 0.1 eV, or by 0.3 for an early metal's d and 0.7 for a metal's p."}, "notes": ["Our DFT code projects the states on free atoms' orbitals, made orthogonal by Löwdin's method, and our own script averages over energy, so counts and shares are approximate.", "A shell's centre is the mean energy of the middle 80% of its filled states, over all its element's atoms, and its marks are the means around their 10% and 90% points. Its count includes its share of the bonds, so a formally empty shell has one too.", "What a shell has below the lowest energy that is counted, as in the 2s bands of N, O and F, is left out, so its count can be short.", "Energies are from the Fermi level, and states are counted down to −12 eV, or −17 for As 4s. A shell may have gaps between its marks, so its centre is a mean and needn't be a level. Weight in a distant band can pull a mark far out, and the centre too.", "Densities of states are of both spins, and are converged to about 5%, except beside narrow peaks and in dips. Those at the Fermi level are averaged over about 0.1 eV, so beside a steep edge they take in its tail.", "The rest of the states lies in shells that aren't named, such as most elements' outer s, or in no orbital, as between the atoms. Most metals' empty p shells aren't projected on, so their neighbours' counts and shares take in part of that weight.", "The empty d shell of Ca is projected on for the shares, and not for the counts.", "The d shell of Ca is wide enough to take in part of the neighbours' states, so its weight at the Fermi level can be too high.", "The remaining notes are on the crystal's structure and ground state.", "r²SCAN can give a metal moments that are too large, or that the real one lacks, and can choose the wrong order."], "caution": "The crystal's structure or ground state is in some doubt; see the notes after the results.", "structure": {"cell": {"a": 9.819, "c": 6.92}, "sites": [["Ca", "4f", "1/3", "2/3", 0.0029], ["Ca", "6h", 0.2518, 0.0109, 0.25], ["As", "6h", 0.4043, 0.3753, 0.25], ["O", "4e", 0, 0, 0.0949], ["O", "6h", 0.1651, 0.6648, 0.25], ["O", "6h", 0.5294, 0.1334, 0.25], ["O", "12i", 0.0901, 0.3445, 0.5562]], "relaxed_in": "r²SCAN", "starting_structure": "a calculated one from the Alexandria database"}, "values": {"filled_shells": {"As 4s": {"electrons_per_atom": 0.5, "centre_eV": -9.31, "lower_mark_eV": -9.5, "upper_mark_eV": -9.2}, "As 4p": {"electrons_per_atom": 1.2, "centre_eV": -5.87, "lower_mark_eV": -6.4, "upper_mark_eV": -4.7}, "O 2p": {"electrons_per_atom": 5.0, "centre_eV": -3.71, "lower_mark_eV": -6.8, "upper_mark_eV": -2.0}}, "states_at_the_fermi_level_per_eV_per_atom": 0.05, "mean_states_per_eV_per_atom_in_ranges_from_the_fermi_level": {"−1.5 to 0 eV": 0.064, "−0.3 to 0 eV": 0.045, "0 to 0.3 eV": 0.044, "0 to 1.5 eV": 0.03}, "shares_at_the_fermi_level_percent": {"O 2p": 93, "Ca 3d": 5, "the rest": 2}, "states_at_the_fermi_level_per_eV_per_atom_of_its_element": {"Ca 3d": 0.01, "As 4s": 0.0, "As 4p": 0.0, "O 2p": 0.073}}, "ground_state": {"method": "r²SCAN", "program": "our DFT code", "energy_above_hull_meV_per_atom": 0, "magnetic_order": "ferromagnetic", "kind_of_order_is_decided_in_this_method": false}, "notes_on_the_results": {"notes": ["Within 1.5 eV of the Fermi level the density of states, per eV and atom and averaged over about 0.1 eV, is highest (0.10) at −0.95 eV. Within 1.5 eV of the Fermi level it is lowest (0.000) at the upper end of that range.", "The remaining notes are on the crystal's structure and ground state.", "The magnetic order is undecided, since the lowest states are too close to rank with confidence.", "The crystal's O₂ or O₃ groups have unpaired electrons, which r²SCAN spreads into a band. The superoxides of K, Rb and Cs are really insulators (Kováčik et al., 2012, arXiv:1206.1423), and this crystal may well be one too."]}, "run_times": {"this_property": ["Our DFT code, r²SCAN single point with density of states, 2 runs (44 atoms, 80 k-points, 640-point k-mesh for the density of states, spin-polarised): 2.3 to 2.6 min each on 16 vCPUs (AMD EPYC).", "Of these, the runs added for the analysis of the shells (methods run: r²SCAN) used 37 vCPU-minutes.", "Of these, the runs added for the analysis of the Fermi level (methods run: r²SCAN) used 42 vCPU-minutes.", "A calculation may also rest on runs that weren't added for it."]}}